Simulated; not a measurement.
{"formula": "ScZrZn", "space_group": "Cmcm", "property": "relaxed structure and formation energy", "method": {"name": "r²SCAN", "program": "dft", "known_error": "On alloys and other crystals with few anions or none in our tests, it missed measured formation enthalpies by 0.05 eV per atom and volumes by 1.5% on average. Its competing phases and elements may have used any of our builds. Put on one zero, their energies agreed within 0.13 meV per atom in nine of ten, but about one magnetic run in fifty ended in another state."}, "notes": ["A learned potential took the relaxation's first steps, and DFT finished it. No distortion of lower symmetry was looked for, except any that an order of spins or orbitals brings, so the crystal may be unstable against one.", "The hull is built from a list of measured and predicted phases of these elements, in the same method. Most of those were relaxed by a learned potential and then loosely by DFT, which in a few left the potential's cell as it was.", "In our tests the cohesive energies of 22 transition metals missed by 0.4 eV per atom on average, and a compound carries its elements' errors in proportion.", "The states at the Fermi level are averaged over about 0.1 eV.", "The formation energy is relative to hcp Sc (ferromagnetic in r²SCAN, unlike the real metal; the moments lower that metal by about 40 meV per Sc atom), ω-Zr (lower in r²SCAN than its usual form) and hcp Zn.", "Our list of phases has no other structure of this formula, so none was compared."], "structure": {"cell": {"a": 3.237, "b": 17.255, "c": 4.387}, "sites": [["Sc", "4c", 0, 0.1024, 0.25], ["Zr", "4c", 0, 0.289, 0.25], ["Zn", "4c", 0, 0.459, 0.25]], "relaxed_in": "r²SCAN", "before_relaxation": {"source": "a calculated one from the Alexandria database", "space_group": "Cmcm", "cell": {"a": 3.222, "b": 17.319, "c": 4.43}, "sites": [["Sc", "4c", 0, 0.1041, 0.25], ["Zr", "4c", 0, 0.2895, 0.25], ["Zn", "4c", 0, 0.4588, 0.25]]}}, "values": {"formation_energy_eV_per_atom": -0.202, "energy_above_hull_meV_per_atom": 70, "cohesive_energy_eV_per_atom": 3.93, "band_gap_eV": 0.0, "states_at_fermi_level_per_eV_per_atom": 0.7, "unenhanced_sommerfeld_coefficient_mJ_per_K2_per_mol_of_atoms": 1.65, "density_g_per_cm3": 5.46, "volume_Å3_per_atom": 20.42, "magnetic_order": "none", "dimensions_of_bonding": 3, "is_polar": false, "nearest_neighbours_Å": {"Zn–Zn": 2.61, "Sc–Zn": 2.92, "Zr–Zn": 2.93}, "neighbours": {"Sc": "6 Zn (4 at 2.92 and 2 at 2.96 Å), 5 Zr (1 at 3.22 and 4 at 3.31 Å) and 2 Sc at 3.24 Å", "Zr": "1 Zn at 2.93 Å, 6 Zr (4 at 3.04 and 2 at 3.24 Å) and 5 Sc (1 at 3.22 and 4 at 3.31 Å) [cuboctahedron]", "Zn": "4 Zn (2 at 2.61 and 2 at 3.24 Å), 6 Sc (4 at 2.92 and 2 at 2.96 Å) and 1 Zr at 2.93 Å"}, "lowest_mixture_of_other_formulas": [{"formula": "ScZn", "space_group": "Pm-3m", "share_of_atoms": 0.593, "formation_energy_eV_per_atom": -0.407, "structure_is_from": "the Materials Project"}, {"formula": "ScZr8", "space_group": "P6/mmm", "share_of_atoms": 0.333, "formation_energy_eV_per_atom": -0.02, "structure_is_by_analogy": true}, {"formula": "ZrZn", "space_group": "Pm-3m", "share_of_atoms": 0.074, "formation_energy_eV_per_atom": -0.322, "structure_is_from": "the Materials Project"}], "energy_above_that_mixture_meV_per_atom": 70}, "notes_on_the_results": {"notes": ["No lower state came from starting with parallel or opposed spins."]}, "run_times": {"relaxation_and_ground_state": ["The learned potential PET-MAD, first guess at the structure, which DFT may not use (6 atoms): 10 s on 4 vCPUs (Intel Xeon).", "r²SCAN single point, 7 runs (6 atoms): from 10 s (384 k-points, light settings) to 28 s (384 k-points, spin-polarised, light settings) on 4 vCPUs (Intel Xeon), summing to 2.2 min.", "r²SCAN single point, 4 runs (12 atoms, 192 k-points, spin-polarised, light settings): 15 to 36 s each on 16 vCPUs (Intel Xeon), summing to 96 s.", "r²SCAN relaxation (6 atoms, 336 k-points, 6 steps): 20 s on 4 vCPUs (Intel Xeon).", "r²SCAN relaxation (6 atoms, 825 k-points, 5 steps): 17 s on 16 vCPUs (Intel Xeon).", "r²SCAN single point with band energies (6 atoms, 384 k-points, bands at 292 k-points): 7 s on 16 vCPUs (Intel Xeon).", "Together these used 43 vCPU-minutes."]}}